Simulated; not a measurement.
{"formula": "Rb2NiMnBr6", "space_group": "Fm-3m", "property": "effective masses", "method": {"name": "r²SCAN+U+rVV10 without spin–orbit coupling or phonons, as the bare bands' conductivity masses, averaged over each edge's carriers at 300 K", "program": "The DFT code and BoltzTraP2 26.3.1", "known_error": "We have no test on magnets, whose masses depend strongly on the functional and the U."}, "notes": ["The distance to the next band is the least at one k-point, among the states within 0.1 eV of the edge.", "A density-of-states mass is that of one band with both spins which would hold as many carriers.", "Spin–orbit coupling splits a degenerate valence top, and in our tests on nine cubic crystals made the holes' density-of-states mass 1.8 times lighter.", "The moments are held in their order, which a real crystal may have lost at 300 K. Another order, even of nearly the same energy, can halve or double a heavy mass.", "These masses can depend strongly on the U, and with the same U two codes differed by a quarter in one of our tests. Real carriers in such a crystal may hop as small polarons, which are left out.", "The remaining notes are on the crystal's structure and ground state.", "In our tests on five chlorides and bromides, the gap in r²SCAN with a U was up to 1.5 eV too narrow.", "r²SCAN+U+rVV10 can choose the wrong magnetic order, or give one to a crystal that really has none."], "caution": "Some of these results are doubtful; see the notes after them.", "structure": {"cell": {"a": 10.429}, "sites": [["Rb", "8c", 0.25, 0.25, 0.25], ["Ni", "4a", 0, 0, 0], ["Mn", "4b", 0.5, 0.5, 0.5], ["Br", "24e", 0.2455, 0, 0]], "relaxed_in": "r²SCAN+U+rVV10 (U = 2.4 eV on Ni and 1.7 eV on Mn)", "starting_structure": "a calculated one from the Alexandria database"}, "values": {"electron_mass_mₑ": 0.9, "electron_density_of_states_mass_mₑ": 1.2, "effective_density_of_conduction_states_at_300_K_per_cm3": 3.1e+19, "conduction_bottom_at": "X", "distance_to_the_next_conduction_band_of_its_spin_eV": 0.83, "distance_to_the_conduction_bottom_of_the_other_spin_eV": 1.65, "hole_mass_mₑ": 1.3, "hole_density_of_states_mass_mₑ": 5.5, "effective_density_of_valence_states_at_300_K_per_cm3": 3.2e+20, "valence_top_at": "Γ", "distance_to_the_next_valence_band_of_its_spin_eV": 0.0, "distance_to_the_valence_top_of_the_other_spin_eV": 0.01}, "ground_state": {"method": "r²SCAN+U+rVV10", "program": "dft", "energy_above_hull_meV_per_atom": 36, "magnetic_order": "ferrimagnetic"}, "notes_on_the_results": {"notes": ["Three bands of one spin meet at the valence top, to within 5 meV.", "HSE06 puts the valence top at L, so the holes' masses may differ from these."]}, "run_times": {"this_property": ["r²SCAN+U+rVV10 single point with band energies, 6 runs (10 atoms, 5×5×5 k-mesh, spin-polarised): from 10 s (bands at 16 k-points) to 1.8 min (bands at 242 k-points) on 16 vCPUs (Intel Xeon), summing to 3.9 min.", "BoltzTraP2, band interpolation and Boltzmann transport (10 atoms, 13 bands, 533 irreducible k-points): 10 s on 4 vCPUs (AMD EPYC).", "Together these used 63 vCPU-minutes."]}}